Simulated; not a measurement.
{"formula": "BaY2AgAu2In3", "space_group": "Amm2", "property": "plasma frequency and Fermi velocity", "method": {"name": "r²SCAN", "program": "The DFT code and BoltzTraP2 26.3.1", "known_error": "In our tests on 28 metals, its plasma frequencies missed the measured ones by 13% in the median and were mostly too high, most of all in the magnets Fe and FeSn, at 1.7 and 2.6 times the measured."}, "notes": ["BoltzTraP2 interpolated the bands from 161 irreducible k-points. The sums over the Fermi surface are at 300 K, without spin–orbit coupling. The plasma frequency is Drude's, unscreened. All electrons are taken to have one mean free path λ, which isn't calculated. Correlations that make electrons heavier are left out."], "structure": {"cell": {"a": 3.944, "b": 14.13, "c": 8.046}, "sites": [["Ba", "2a", 0, 0, 0], ["Y", "4d", 0, 0.2026, 0.3788], ["Ag", "2a", 0, 0, 0.5844], ["Au", "4e", 0.5, 0.1804, 0.0834], ["In", "2b", 0.5, 0, 0.3418], ["In", "4e", 0.5, 0.1326, 0.7101]], "relaxed_in": "r²SCAN", "starting_structure": "a calculated one from the Open Quantum Materials Database"}, "values": {"plasma_frequency_eV": 3.45, "rms_fermi_velocity_1e5_m_per_s": 5.14, "resistivity_times_mean_free_path_1e-16_ohm_m2": 22.1, "lowest_plasma_frequency_eV": 2.47, "highest_plasma_frequency_eV": 4.62, "resistivity_times_mean_free_path_along_best_axis_1e-16_ohm_m2": 12.9, "resistivity_times_mean_free_path_along_worst_axis_1e-16_ohm_m2": 37.2}, "ground_state": {"method": "r²SCAN", "program": "dft", "energy_above_hull_meV_per_atom": 91, "magnetic_order": "none"}, "notes_on_the_results": {"notes": ["The plasma frequency is 4.62 eV along a, 2.86 along b and 2.47 along c, with a root mean square of 3.45. On their own k-mesh, these sums have 0.43 states per eV and atom at the Fermi level.", "The resistivity times λ is 12.9 × 10⁻¹⁶ Ω m² along a, 31.7 along b and 37.2 along c, with a harmonic mean of 22.1."]}, "run_times": {"this_property": ["r²SCAN single point with band energies (9 atoms, 210 k-points, bands at 70 k-points): 42 s on 4 vCPUs (AMD EPYC).", "r²SCAN single point with band energies, 2 runs (9 atoms, 210 k-points): 20 s (bands at 320 k-points) and 26 s (bands at 161 k-points) on 16 vCPUs.", "BoltzTraP2, band interpolation and Boltzmann transport, 2 runs (9 atoms, 6 bands): 5 s (70 irreducible k-points) and 6 s (161 irreducible k-points) on 4 vCPUs (Intel Xeon).", "Together these used 16 vCPU-minutes."]}}